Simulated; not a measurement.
{"formula": "Pb3ZrTi2O9", "space_group": "Pmm2", "property": "point defect", "of": {"defect": "Eu on Pb's site", "site": ["Pb", "1a", 0, 0, 0]}, "method": {"name": "r²SCAN supercell at one k-point, searched from several starting structures in PBEsol, relaxed in VASP, given its energies by single points in our DFT code, corrected for its size, and set against HSE06's band edges", "program": "VASP 6.6.1 for the supercells' structures, with our DFT code for their energies, our DFT code for the band edges and the permittivity, and pydefect 0.10.1 for the correction", "known_error": "Levels of a 4f shell weren't checked against measurement, but in r²SCAN Eu's lay 1.1 and 2.9 eV nearer the valence band, in two crystals, than an empirical model of spectra puts them; formation energies were 0.5 eV off for Schottky and Frenkel pairs, nearly all in halides, and a like calculation of neutral oxygen vacancies was 0.8 eV off. All those tests but the oxygen vacancies' had VASP's energies for the supercells, and not our DFT code's. The cells weren't relaxed again in our DFT code, which would usually change the energies only slightly. A capture's relaxation and emission peak are more sensitive to that."}, "notes": ["Charges from +1 to −1 were calculated, in a supercell of 90 atoms whose images lie 9.6 Å apart. There, at one mean-value k-point, away from Γ, VASP relaxed nine defect structures with PBEsol, and then, with r²SCAN, the best at each charge that the defect held. A relaxation stops, often at its first step in the second functional, once it is predicted to gain under 4 meV more in the first or 8 meV in the second, and that gain is counted. One that runs out of steps may have up to 50 meV left. The size correction (after Kumagai and Oba) uses a static permittivity of 18 to 131 by axis. Of two sites it is on the one that is lowest at a charge of +1, by 0.08 eV in PBEsol. Its other charges were started only there, and on another site its levels may differ.", "Where Eu has a partly filled d or f shell, its levels are less sure, since r²SCAN misplaces such a shell. Spin–orbit coupling is left out, though it is strong in the f shell of Eu.", "The remaining notes are on the crystal's structure and ground state.", "The gap in r²SCAN is typically 20 to 30% too narrow, by our tests."], "caution": "Some of these results are doubtful; see the notes after them.", "structure": {"cell": {"a": 3.965, "b": 11.792, "c": 4.367}, "sites": [["Pb", "1a", 0, 0, 0], ["Pb", "2g", 0, 0.3251, 0.0011], ["Zr", "1d", 0.5, 0.5, 0.5586], ["Ti", "2h", 0.5, 0.1622, 0.5511], ["O", "1b", 0, 0.5, 0.6613], ["O", "1c", 0.5, 0, 0.6529], ["O", "1d", 0.5, 0.5, 0.1114], ["O", "2g", 0, 0.1625, 0.6438], ["O", "2h", 0.5, 0.163, 0.1517], ["O", "2h", 0.5, 0.3231, 0.6486]], "relaxed_in": "r²SCAN", "starting_structure": "a calculated one from the Materials Project"}, "values": {"host_band_gap_eV": 3.39, "stable_charges": [1, 0], "transition_levels": [{"charges": "+1/0", "above_valence_band_eV": 1.68, "below_conduction_band_eV": 1.71}], "formation_energy_with_fermi_level_at_valence_band_top_eV": {"+1": -1.47, "0": 0.21}, "formation_energy_with_fermi_level_in_mid_gap_eV": 0.21, "growth_for_these_energies": {"favours_the_defect": "most", "chemical_potentials_from_elements_at_0_K_eV": {"Eu": -4.61, "Pb": 0.0}, "in_equilibrium_with": ["the phases into which the crystal would decompose, in its place", "elemental Pb", "solid PbO from the Materials Project", "solid PbTiO₃ from the Materials Project", "solid Eu₇Ti₆O₂₁ (structure by analogy)"]}, "unpaired_electrons": {"+1": 6, "0": 7}, "capture_of_a_carrier": {"charge_before": 1, "captures": "electron", "zero_phonon_line_eV": 1.71, "relaxation_energy_eV": null, "mean_phonon_energy_meV": null, "huang_rhys_factor": null, "classical_barrier_to_nonradiative_capture_eV": null, "emission_peak_if_radiative_eV": null, "emission_width_at_300_K_eV": null}}, "ground_state": {"method": "r²SCAN", "program": "our DFT code", "energy_above_hull_meV_per_atom": 23, "magnetic_order": "none"}, "notes_on_the_results": {"notes": ["Aligned by the mean electrostatic potential, HSE06's valence-band top lies 0.39 eV below r²SCAN's, and its conduction-band bottom 0.54 eV above r²SCAN's, whose gap is 2.46 eV with the supercell's settings. These values leave out spin–orbit coupling, which narrows the ground state's gap by 0.02 eV. Unless it is said below, a deep level stays put while those edges move, so its depth changes by that edge's shift.", "The formation energies and levels are from single points in our DFT code with r²SCAN, at the same k-point, on the structures that VASP relaxed: the perfect cell's and the defect's at charges of +1 and 0. The elements' energies are our DFT code's too, as the chemical potentials are. The structures, the spins, the orbitals that decide which states count and the relaxation that follows a capture are VASP's. So are r²SCAN's own gap and band edges above, and the energy by which the perfect crystal traps a carrier, which therefore compares only roughly with the energies here.", "At a charge of +1, with six unpaired electrons and 96% of the atoms' spin on one Eu, it has 8 O at 2.39 to 2.59 Å, where Pb had 8 O at 2.47 to 2.84 Å. At a charge of 0, with seven unpaired electrons and 95% of the atoms' spin on one Eu, it has 8 O at 2.52 to 2.65 Å, where Pb had 8 O at 2.47 to 2.84 Å.", "These energies put the crystal 23 meV per atom above its competing phases of other formulas, which is within the functional's error, so it is taken as level with them, which narrows the chemical potentials' range or fixes them.", "At a charge of +1 the defect can capture an electron from the conduction-band bottom, which frees 1.71 eV. The energy that the atoms then give to phonons is uncertain, since before they move the captured carrier may lie partly in a band, so it isn't given, and nor is what follows from it. Any error in HSE06's gap passes into these energies. Transitions within Eu's own d or f shells weren't calculated. The electron is taken from its band's edge, though by this method it first traps itself in this crystal, by 0.26 eV, which would lower the zero-phonon line by as much.", "O₂ is taken as no richer than at 1000 K and 1 bar, and all else is at 0 K. With the Fermi level less than 1.47 eV above the valence-band top its energy is below zero, so it would form until it had pushed the Fermi level back.", "Each charge's spin was set by Hund's rule. Only the nearest neighbours are listed, so longer bonds may be left out. In such a compound of Pb and Ti, HSE06's gap may be too wide as well as too narrow, and the levels' depths err with it. The edges' error also passes into the formation energies of charged states, and of those with a shallow or localised carrier.", "Another form of this crystal is 2 meV per atom lower, so this one may be unstable to a distortion that this supercell can't hold."]}, "run_times": {"this_property": ["Our DFT code, r²SCAN single point (15 atoms, 50 k-points): 11 s on 4 vCPUs (AMD EPYC).", "Our DFT code, HSE06 single point with band energies (15 atoms, 50 k-points, bands at 5 k-points): 1.9 min on 16 vCPUs (AMD EPYC).", "Our DFT code, r²SCAN single point with band energies (15 atoms, 96 k-points, bands at 4 k-points): 15 s on 4 vCPUs (AMD EPYC).", "Our DFT code, r²SCAN DFPT Γ-point phonons, permittivity and Born charges with their ground state (15 atoms, 72 k-points, further k-points of its own for the field's response): 53 s on 16 vCPUs (AMD EPYC).", "Our DFT code, r²SCAN DFPT Γ-point phonons with their ground state (15 atoms, 288 k-points): 2.2 min on 16 vCPUs (AMD EPYC).", "pydefect, finite-size charge corrections, 11 runs: 2 to 4 s each on 4 vCPUs, summing to 34 s.", "Our DFT code, r²SCAN single point, 3 runs (90 atoms, 1 k-point): from 28 s to 1.7 min (spin-polarised, charged cell) on 4 vCPUs (Intel Xeon), summing to 3.5 min.", "Its runs, timed or not, include those on the perfect crystal, and any on an element, but not those behind its hull of competing phases."]}}